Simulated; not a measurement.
{"formula": "ZnAs", "space_group": "P-1", "property": "electric field gradients and quadrupole couplings", "method": {"name": "r²SCAN", "program": "dft", "known_error": "In our tests on 74 crystals, 83 quadrupole couplings of various elements lay typically 10% from the measured ones, and within 25% four times in five, though small ones can be far off."}, "notes": ["The gradients are for atoms at rest. Vzz is the tensor's principal value of largest size. A coupling is the size of eQVzz/h, for the isotope's tabulated quadrupole moment Q (Stone, IAEA, INDC(NDS)-0833, 2021)."], "caution": "Some of these results are doubtful; see the notes after them.", "structure": {"cell": {"a": 4.184, "b": 4.19, "c": 5.823, "alpha": 107.08, "beta": 91.12, "gamma": 119.58}, "sites": [["Zn", "2i", 0.2217, 0.0644, 0.2072], ["As", "2i", 0.0949, 0.5572, 0.72]], "relaxed_in": "r²SCAN", "starting_structure": "a calculated one from the Alexandria database"}, "values": {"sites": {"Zn": {"Vzz_1e21_V_per_m2": 9.92, "asymmetry": 0.14, "isotope": "67Zn", "quadrupole_coupling_size_MHz": 29.3, "highest_NQR_line_MHz": 8.75}, "As": {"Vzz_1e21_V_per_m2": 22.8, "asymmetry": 0.17, "Vzz_axis": "towards a neighbouring As", "isotope": "75As", "quadrupole_coupling_size_MHz": 172, "highest_NQR_line_MHz": 86.3}}}, "ground_state": {"method": "r²SCAN", "program": "dft", "energy_above_hull_meV_per_atom": 46, "magnetic_order": "none"}, "notes_on_the_results": {"notes": ["By Löwdin's projections, As's p orbital along the axis of Vzz holds 1.06 electrons, and the two across it 1.55 each on average. These counts move charge from anions to cations, so they compare only between sites with like neighbours, and to about 0.03 electron. In our tests such counts followed large changes of a gradient, but not always those of about 10%.", "At Zn, a coarser mesh of k-points may change the gradient by up to a quarter, or by 0.04 × 10²¹ V/m² where it is small.", "The remaining notes are on the crystal's structure and ground state.", "Another structure of this formula, a measured one (COD 4340532) in space group Pbca, lies 22 meV per atom below the crystal."]}, "run_times": {"this_property": ["r²SCAN single point with electric field gradients, 2 runs (4 atoms): 27 s (4,800 k-points) and 78 s (13,440 k-points) on 16 vCPUs (AMD EPYC).", "r²SCAN single point (4 atoms, 2,560 k-points): 20 s on 16 vCPUs (AMD EPYC).", "Together these used 33 vCPU-minutes."]}}